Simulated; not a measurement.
{"formula": "MgZn2In", "space_group": "Amm2", "property": "plasma frequency and Fermi velocity", "method": {"name": "r²SCAN", "program": "The DFT code and BoltzTraP2 26.3.1", "known_error": "In our tests on 28 metals, its plasma frequencies missed the measured ones by 13% in the median and were mostly too high, most of all in the magnets Fe and FeSn, at 1.7 and 2.6 times the measured."}, "notes": ["BoltzTraP2 interpolated the bands from 1120 irreducible k-points. The sums over the Fermi surface are at 300 K, without spin–orbit coupling. The plasma frequency is Drude's, unscreened. All electrons are taken to have one mean free path λ, which isn't calculated. Correlations that make electrons heavier are left out."], "structure": {"cell": {"a": 4.256, "b": 3.504, "c": 10.16}, "sites": [["Mg", "2a", 0, 0, 0], ["Zn", "2a", 0, 0, 0.2747], ["Zn", "2b", 0.5, 0, 0.4117], ["In", "2b", 0.5, 0, 0.6824]], "relaxed_in": "r²SCAN", "starting_structure": "a calculated one from the Alexandria database"}, "values": {"plasma_frequency_eV": 8.07, "rms_fermi_velocity_1e5_m_per_s": 13.1, "resistivity_times_mean_free_path_1e-16_ohm_m2": 10.3, "lowest_plasma_frequency_eV": 6.53, "highest_plasma_frequency_eV": 9.3, "resistivity_times_mean_free_path_along_best_axis_1e-16_ohm_m2": 8.18, "resistivity_times_mean_free_path_along_worst_axis_1e-16_ohm_m2": 14.7}, "ground_state": {"method": "r²SCAN", "program": "dft", "energy_above_hull_meV_per_atom": 99, "magnetic_order": "none"}, "notes_on_the_results": {"notes": ["The plasma frequency is 9.30 eV along b, 8.13 along a and 6.53 along c, with a root mean square of 8.07. On their own k-mesh, these sums have 0.27 states per eV and atom at the Fermi level.", "The resistivity times λ is 8.18 × 10⁻¹⁶ Ω m² along b, 9.93 along a and 14.7 along c, with a harmonic mean of 10.3."]}, "run_times": {"this_property": ["r²SCAN single point with band energies, 4 runs (4 atoms, 576 k-points): from 22 s (bands at 192 k-points) to 37 s (bands at 320 k-points) on 4 vCPUs (Intel Xeon), summing to 1.9 min.", "r²SCAN single point with band energies (4 atoms, 576 k-points, bands at 1,120 k-points): 19 s on 16 vCPUs (Intel Xeon).", "BoltzTraP2, band interpolation and Boltzmann transport, 3 runs (4 atoms, 5 bands): from 8 s (192 irreducible k-points) to 17 s (1,120 irreducible k-points) on 4 vCPUs (AMD EPYC), summing to 35 s.", "Together these used 15 vCPU-minutes."]}}